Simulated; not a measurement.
{"formula": "NiRh3In4", "space_group": "I4/mmm", "property": "optical response and colour of a metal", "method": {"name": "r²SCAN", "program": "dft", "known_error": "In our tests on 21 metals, its reflectance near 633 nm missed the measured one by 4 percentage points in the median, but by 19 to 28 in copper, TiN and AuAl₂, and in an earlier test by 38 in VN."}, "notes": ["The spectrum is that of independent particles, without local fields or spin–orbit coupling. The free electrons' damping isn't calculated, but taken as 0.1 eV. The transitions between bands are smeared by 0.1 eV, and their lifetimes, which would smooth peaks and dips, are left out.", "A reflectance is a flat surface's at normal incidence, and the colour is that of its mirror reflection in daylight. They and ε are means over polarisations. The film is free-standing and has that mean ε, and the sunlight is AM1.5G. The sphere is far smaller than the wavelength, and a value for a range is a mean over photon energy.", "The lowest plasmon is taken as the first energy at which ε₁ rises through zero with an ε₂ under 2, or under 5 if that zero is sharp. The strongest peak of energy loss can lie far higher. Over 8 eV ε₁ often grazes zero, so the plasmon can be many eV wide, and another zero could have counted. Its energy hasn't been tested against measurement."], "values": {"unscreened_plasma_energy_of_free_electrons_eV": 5.05, "least_unscreened_plasma_energy_over_polarisations_eV": 4.16, "polarisation_of_plasmon_and_onset": "across c", "lowest_plasmon_eV": 12.11, "interband_onset_eV": null, "reflectance_percent": {"450 nm": 42, "550 nm": 46, "633 nm": 50, "650 nm": 51}, "permittivity_at_633_nm": {"ε1": -1.7, "ε2": 13}, "interband_ε2": {"0.5 eV": 47, "0.75 eV": 20, "1 eV": 15, "1.25 eV": 14, "1.5 eV": 14, "2 eV": 12, "3 eV": 9.2, "5 eV": 9.6}, "plasmonic_quality_−ε1/ε2_at_633_nm": 0.13, "colour_CIELAB": {"L*": 73, "a*": 2, "b*": 5, "C*": 5}, "sunlight_absorbed_by_an_opaque_piece_percent": 44, "daylight_through_a_10_nm_film_percent": 36, "width_of_hyperbolic_range_eV": 0.0, "absorption_of_a_small_sphere_in_water_um2_per_um3": {"400 to 700 nm": 21, "700 to 1350 nm": 8.1}, "mean_interband_ε2_from_800_to_2500_nm": 19}, "structure": {"cell": {"a": 4.574, "c": 12.386}, "sites": [["Ni", "2a", 0, 0, 0], ["Rh", "2b", 0, 0, 0.5], ["Rh", "4e", 0, 0, 0.2488], ["In", "8g", 0, 0.5, 0.1232]], "relaxed_in": "r²SCAN", "starting_structure": "a calculated one from the Alexandria database"}, "ground_state": {"method": "r²SCAN", "program": "dft", "energy_above_hull_meV_per_atom": 50, "magnetic_order": "none"}, "notes_on_the_results": {"notes": ["The free electrons' plasma energy is 5.05 eV (5.4 across c and 4.2 along c). The plasmon is given for light polarised across c, where the crystal conducts best. That polarisation's ε₁ first rises through zero at 2.51 eV, but with an ε₂ of 9.9 that is too damped to count as a plasmon. The lowest zero that is sharp, or has little loss, is the plasmon at 12.11 eV.", "Up to 8 eV, the mean ε₂ of the transitions between bands has local peaks of 11 at 4.8 eV and 12 at 6.4 eV. For light polarised across c, the ε₂ of the transitions between bands is already over 1 at 0.3 eV, the lowest energy that is looked at, so no onset is given. A clear window, in which it stays under 1 just above the plasmon, is looked for only where the plasmon lies under 5 eV.", "At 633 nm, by axis, ε is −2.8 + 13i across c and 0.67 + 14i along c. Depending on the polarisation, it reflects 51% across c and 46% along c, a contrast of 5 points.", "Between 0.5 and 5 eV, a small sphere of it in water absorbs with its most prominent peak at 3.56 eV, where its cross-section for each volume is 36 μm² per μm³ and ε is 1.3 + 6.7i for the polarisation that absorbs most. The sphere's plasmon needs ε₁ near −3.5 and a small ε₂.", "From 1.77 eV to 2.50 eV, ε₁ is negative for one polarisation and positive for another, and that is the widest of several such stretches. But to count as hyperbolic it has to be larger in size than ε₂ in both, and no such range is 0.05 eV wide. Within that stretch it comes nearest at 2.21 eV, where ε is −1.6 + 11i across c and 1.8 + 13i along c."]}, "run_times": {"this_property": ["r²SCAN single point with independent-particle optics (8 atoms, 512 k-points, 124 bands, k·p interpolation between the k-points): 95 s on 4 vCPUs (AMD EPYC)."]}}